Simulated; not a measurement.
{"formula": "LiBaH3", "space_group": "Pm-3m", "property": "electric field gradients and quadrupole couplings", "method": {"name": "r²SCAN", "program": "dft", "known_error": "In our tests on 74 crystals, 83 quadrupole couplings of various elements lay typically 10% from the measured ones, and within 25% four times in five, though small ones can be far off."}, "notes": ["The gradients are for atoms at rest. Vzz is the tensor's principal value of largest size. A coupling is the size of eQVzz/h, for the isotope's tabulated quadrupole moment Q (Stone, IAEA, INDC(NDS)-0833, 2021).", "Our tests had no ²H.", "The remaining notes are on the crystal's structure and ground state.", "The gap in r²SCAN is typically 20 to 30% too narrow, by our tests."], "caution": "The crystal's structure or ground state is in some doubt; see the notes after the results.", "values": {"sites": {"Li": {"Vzz_1e21_V_per_m2": 0.0}, "Ba": {"Vzz_1e21_V_per_m2": 0.0}, "H": {"Vzz_1e21_V_per_m2": 0.105, "asymmetry": 0.0, "Vzz_axis": "along ⟨100⟩ (towards a neighbouring Li)", "isotope": "2H", "quadrupole_coupling_size_MHz": 0.0073, "highest_NQR_line_MHz": 0.0055}}}, "structure": {"cell": {"a": 3.999}, "sites": [["Li", "1a", 0, 0, 0], ["Ba", "1b", 0.5, 0.5, 0.5], ["H", "3d", 0.5, 0, 0]], "relaxed_in": "r²SCAN", "starting_structure": "a calculated one from the Materials Project"}, "ground_state": {"method": "r²SCAN", "program": "dft", "energy_above_hull_meV_per_atom": 0, "magnetic_order": "none"}, "notes_on_the_results": {"notes": ["Among the atoms of H, Vzz lies along 3 different directions.", "The remaining notes are on the crystal's structure and ground state.", "Learned potentials relaxed some other structures of this formula and put them higher, and DFT didn't calculate them, so one may still be lower."]}, "run_times": {"this_property": ["r²SCAN single point with electric field gradients (5 atoms, 686 k-points): 3 s on 4 vCPUs (AMD EPYC)."]}}